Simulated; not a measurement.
{"formula": "CuTe", "space_group": "Pmmn", "property": "relaxed structure and ground state", "method": {"name": "HSEsol", "program": "dft", "in_general": "The crystal is relaxed with density functional theory in a plane-wave PAW code, using HSEsol, a hybrid of PBEsol with a quarter of exact exchange at short range, with spin. DFT starts from a learned potential's guess (PET-MAD or PET-OMat) where that lies near the starting structure, and from the starting structure too where the guess goes far. A few collinear magnetic orders are tried wherever a moment survives, and the relaxation keeps the starting symmetry unless such an order lowers it. All this is at 0 K, for perfectly ordered crystals, without zero-point energy, spin–orbit coupling, a Hubbard U or long-range dispersion forces. Here r²SCAN relaxes each crystal first and searches its magnetic orders. HSEsol then relaxes it again on a coarser k-mesh, and its energy is corrected to the usual mesh by the change that r²SCAN shows between the two. In HSE06, where we tested it, that leaves an error of about 2 meV per atom in an insulator, and up to 20 in a metal. Where both functionals give a crystal no moments and a gap of over 0.15 eV, and r²SCAN shows that the coarser mesh displaces its structure, that is corrected in the same way.", "caveats": ["HSEsol keeps HSE06's screening length, which HSE06's authors chose partly by its agreement with 13 solids' measured band gaps."]}, "notes": ["HSEsol began from r²SCAN's result, and ran on a coarser k-mesh. Its energy is corrected to the usual mesh by the change that r²SCAN shows between the two, which in a metal leaves it uncertain by 5 to 20 meV per atom."], "structure": {"origin_choice": 2, "cell": {"a": 3.057, "b": 4.076, "c": 7.124}, "sites": [["Cu", "2a", 0.25, 0.25, 0.0462], ["Te", "2b", 0.25, 0.75, 0.2712]], "relaxed_in": "HSEsol", "starting_structure": "a measured one from the Crystallography Open Database", "before_relaxation": {"space_group": "Pmmn", "origin_choice": 2, "cell": {"a": 3.155, "b": 4.092, "c": 6.956}, "sites": [["Cu", "2a", 0.25, 0.25, 0.0473], ["Te", "2b", 0.25, 0.75, 0.2787]]}}, "values": {"volume_Å3_per_atom": 22.19, "density_g_per_cm3": 7.15, "formation_energy_eV_per_atom": -0.139, "band_gap_eV": 0.0, "magnetic_order": "none"}, "measured": ["Measured at an unlisted temperature: a = 3.155 Å, b = 4.092 Å and c = 6.956 Å (Pertlik, Mineralogy and Petrology 71, 149, 2001; COD 1526237). The relaxed volume is 1.1% smaller. In the measured cell, the relaxed fractional coordinates put every atom within 0.06 Å of its measured place."], "notes_on_the_results": {"notes": ["Relaxed CuTe: space group Pmmn, 4 atoms in the primitive cell, 22.19 Å³ per atom, 7.15 g/cm³", "Neighbours: Cu has 4 Te (2 at 2.59 and 2 at 2.73 Å) and 6 Cu (4 at 2.63 and 2 at 3.06 Å). Te has 4 Cu (2 at 2.59 and 2 at 2.73 Å) and 2 Te at 3.06 Å.", "The strongest bonds, judged by their lengths, form layers, and the shortest contact between those is Te–Te at 4.14 Å.", "Formation energy: −0.139 eV per atom, from fcc Cu (space group Fm-3m) and trigonal Te (space group P3_121).", "Magnetism: no moments. No lower state with moments came from a search in r²SCAN, or from a start with high spins in HSEsol.", "r²SCAN had relaxed the crystal to 24.15 Å³ per atom.", "Band gap (HSEsol): none, so it is a metal."]}, "run_times": {"this_calculation": ["r²SCAN single point, 6 runs (4 atoms): from 4 s (336 k-points, light settings) to 15 s (336 k-points, spin-polarised, light settings) on 4 vCPUs, summing to 46 s.", "r²SCAN relaxation (4 atoms, 392 k-points, 7 steps): 12 s on 4 vCPUs (AMD EPYC).", "r²SCAN relaxation (4 atoms, 2,184 k-points, 6 steps): 12 s on 16 vCPUs (AMD EPYC).", "HSEsol single point, 4 runs (4 atoms, 256 k-points): from 35 s to 2.7 min (spin-polarised) on 16 vCPUs, summing to 6.2 min.", "PBEsol+U single point (4 atoms, 24 k-points, spin-polarised): 4 s on 4 vCPUs (AMD EPYC).", "HSEsol relaxation, 2 runs (4 atoms): 3.7 min (360 k-points, 6 steps) and 6.3 min (256 k-points, 11 steps) on 16 vCPUs (AMD EPYC).", "Together these used 4.4 vCPU-hours."]}}